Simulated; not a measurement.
{"fragment": "SiF2I2", "formula": "SiF2I2", "face": "MnP-type RhSi(011)", "about": "Part of a network of reactions for the thermal atomic layer deposition of RhSi on itself. The slab was cut from the crystal at rev-vdW-DF2's lattice (a = 5.570, b = 3.107, c = 6.393 Å), and is 7.0 Å thick, with its lowest 50% of atoms held and Si outermost. In rev-vdW-DF2 it had the lowest surface energy of 38 endings of 9 low-index faces that aren't polar, each in its smallest cell, at chemical potentials midway between those of the film's equilibria with its two neighbouring solids. In rev-vdW-DF2's tests of this slab with Cl, CO and an adatom, a finer k-mesh than the energies' moved an energy of adsorption by up to 0.02 eV (1.2%), and more held layers by 0.05 eV (3.8%), where the percentages are of those energies' mean size. The film is taken to be this form of the crystal, though it may grow in another, or be amorphous.", "method": "Plane-wave PAW DFT. rev-vdW-DF2 made the structures and vibrations, from starts that learned potentials proposed, and r²SCAN+rVV10, optB88-vdW and RPBE are single points on those structures. optB88-vdW is close kin to rev-vdW-DF2, so their agreement shows little, and RPBE has no dispersion, so it binds large fragments too weakly. A star marks what is adsorbed. Each fragment is alone in its cell on a clean face, where a film that grows is crowded and rough. Energies are electronic, with no zero-point energy unless they say so. The slab is Rh48Si48, with its lowest 48 atoms held, in a cell of 1.58 nm² by 25 Å, with a dipole correction. Its k-mesh is 2×2 shifted for structures and 2×2 shifted for energies, which are extrapolated from a Gaussian smearing of 0.2 eV. Each energy had a search for lower electronic states. rev-vdW-DF2's also tested for a magnet, and the other methods have spin only where it found one. Free molecules and solids were relaxed in rev-vdW-DF2 too, in cells and meshes of their own, and each method has one cutoff for them and the slab. Atoms count as bonded within 1.22 times the sum of their covalent radii plus 0.1 Å, and hollows of different stacking aren't told apart. Wavenumbers are with the slab held still, so by the reduced mass the stretch of a bond to one of its atoms is too low, by up to about half where that atom is much the lighter.", "search": "The learned potential PET-MAD relaxed 112 starts, which were made by bringing the free molecule down onto the face, so a form that lies behind a barrier isn't among them. It then tried 96 changes to the lowest. Another learned potential relaxed 144 more starts. DFT relaxed 5 of the proposed structures.", "known_errors": ["Against 9 binding energies of H, O and small molecules on Ru, Rh and Ir, derived from measurements, the mean absolute error was 0.33 eV (29% of the mean size) in rev-vdW-DF2, 0.49 (43%) in r²SCAN+rVV10, 0.33 (29%) in optB88-vdW and 0.29 (25%) in RPBE. In rev-vdW-DF2, all of them were too strong. RPBE's error is mostly that of NH₃ and two alkanes, which it binds too weakly or not at all. In rev-vdW-DF2, 7 differences between them of over 0.2 eV (0.61 on average) were 25% off, and 100% had the right sign. So rev-vdW-DF2 missed our pass mark (0.2 eV and 25%, with differences under 50% off and 85% right in sign). Trends between faces are barely tested. No measured case had a halogen, a precursor or a large ligand, or was on Mo or a compound.", "A random 75 early fragments were searched again, about three times as hard and from another seed. In rev-vdW-DF2 that found a state over 0.1 eV lower (3% of a mean formation energy) in 6 of them, by at most 0.8 eV. The larger ones among them had had about 50 to 65 starts on PET-MAD, where later ones have 112."], "adsorption_energy_eV": {"reaction": "SiF2I2(g) → SiF2I2*", "rev-vdW-DF2": -0.7, "r²SCAN+rVV10": -0.73, "optB88-vdW": -0.77, "RPBE": 0.25, "range": "1.02 eV, 167% of their mean size (0.07 eV without RPBE)", "signs": "differ, but only by RPBE's"}, "formation_energy_eV": {"reaction": "2 HF(g) + SiH4(g) + 2 HI(g) → SiF2I2* + 4 H2(g)", "rev-vdW-DF2": -4.46, "r²SCAN+rVV10": -4.72, "optB88-vdW": -4.66, "RPBE": -3.12, "range": "1.60 eV, 38% of their mean size (0.26 eV without RPBE)", "signs": "agree"}, "desorption": {"about": "Whole, by detailed balance with an ideal gas, assuming that every collision sticks with no barrier, on 15 sites a nm². It may react sooner. The adsorbate's atoms vibrate harmonically on a rigid slab, with imaginary modes and those under 50 cm⁻¹ raised to that, which understates the entropy of what is loosely bound.", "°C": [200, 300, 400], "rev-vdW-DF2_zero_point_change_on_adsorbing_eV": 0.01, "free_energy_of_adsorption_at_10_Pa_eV": {"rev-vdW-DF2": [0.61, 0.86, 1.12], "r²SCAN+rVV10": [0.57, 0.83, 1.08], "optB88-vdW": [0.54, 0.79, 1.05]}, "log10_rate_constant_per_s": {"rev-vdW-DF2": [10.1, 11.2, 11.9], "r²SCAN+rVV10": [9.7, 10.9, 11.7], "optB88-vdW": [9.4, 10.6, 11.4], "range": [0.7, 0.6, 0.5]}, "unbound_at_this_structure_or_too_weakly_bound_for_a_rate_in": ["RPBE"]}, "in_rev-vdW-DF2": {"bonded": "I to 1 Si; I to 1 Rh", "bonds_to_the_slab_Å": {"I4–Si(s)": [3.13], "I5–Rh(s)": [2.9]}, "own_bonds_Å": {"F1–Si2": 1.59, "Si2–F3": 1.59, "Si2–I4": 2.47, "Si2–I5": 2.48}, "bader_charge_e": 0.06, "bader_charges_e": {"F1": -0.84, "Si2": 2.39, "F3": -0.85, "I4": -0.39, "I5": -0.26}, "work_function_eV": {"clean": 4.84, "with_it": 4.68}, "d_band_centre_of_the_bonded_atoms_when_clean_eV": -2.07, "largest_move_of_a_slab_atom_Å": 0.11, "wavenumbers_cm-1": "16 20 24 33 34 59 83 142 166 178 189 335 406 828 909", "poses_and_their_eV_above_it_on_the_structures_mesh": [["I to 1 Si; I to 1 Rh", 0.0], ["I to 1 Rh (×2)", 0.02]], "structure_Å": "F1 0.00 0.00 5.25; Si2 0.49 0.00 3.74; F3 1.83 0.86 3.68; I4 1.06 -2.30 3.07; I5 -1.17 1.04 2.22; Si(s) 0.61 -1.76 0.02; Rh(s) -0.10 0.47 -0.42"}, "run_times": ["a search for a fragment's poses with the learned potential PET-MAD (101 atoms): 519 s on 16 vCPUs (Intel Xeon).", "relaxations with a learned potential, and not DFT (101 atoms): 18 s on one shared H100.", "rev-vdW-DF2 relaxation of a slab, 6 runs (96 to 101 atoms): 34 to 335 s each on 16 vCPUs (AMD EPYC, Intel Xeon).", "rev-vdW-DF2 single point on a slab, with a search for lower electronic states, 4 runs (96 to 101 atoms): 30 to 839 s each on 16 vCPUs (AMD EPYC, Intel Xeon).", "r²SCAN+rVV10 single point on a slab, with a search for lower electronic states, 2 runs (96 to 101 atoms): 138 to 532 s each on 16 vCPUs (AMD EPYC, Intel Xeon).", "optB88-vdW single point on a slab, with a search for lower electronic states, 2 runs (96 to 101 atoms): 26 to 36 s each on 16 vCPUs (AMD EPYC).", "RPBE single point on a slab, with a search for lower electronic states, 2 runs (96 to 101 atoms): 19 to 30 s each on 16 vCPUs (AMD EPYC).", "rev-vdW-DF2 force constants of an adsorbate by finite differences in the DFT code (101 atoms): 497 s on 16 vCPUs (AMD EPYC)."]}